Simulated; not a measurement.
{"material": "amorphous Hf₀.₅Zr₀.₅O₁.₇₁N₀.₁₉ on 4H-SiC", "family": "amorphous insulators on GaN and silicon carbide", "design": {"channel": "4H-SiC", "host": "Zr", "guest": "Hf", "share": 0.5, "nitrogen": 0.1}, "what": "band alignment of amorphous Hf₀.₅Zr₀.₅O₁.₇₁N₀.₁₉ on 4H-SiC(0001)", "method": "The line-up is the mean of 10 stacks in r²SCAN, and the insulator's edges are the median of 6 vibrating cells in dielectric-dependent PBE0. All were quenched with the learned potential PET-MAD. The channel's edges are HSE06's, with spin–orbit coupling. The code is our DFT code, but for the channel's lattice and spin–orbit shift and the permittivity, which are VASP's. The interfaces are abrupt, with no interlayer. A stack has a gap if r²SCAN gives it over 0.3 eV at its one k-point. The others are averaged in, and the barriers are unsound if they are the majority. The optical permittivity is from r²SCAN in VASP.", "check_against_measurements": {"summary": "Barriers for holes were compared with 18 photoemission values from three groups, mostly of simple oxides on GaN. A change of insulator within one group's values was 0.63 eV off, against 1.03 eV for predicting no change, but among the metal oxides alone it was hardly better than predicting no change. Barriers for electrons failed the same check (1.6 eV off, no better than no change), and oxynitrides, the interface's own dipole and the other properties are unchecked.", "properties": {"barrier for holes": {"bar": "missed, with an error in a change of 0.63 eV, where 0.5 was allowed and predicting no change gives 1.03", "least_change_taken_as_resolved": "0.65 eV"}}, "failed": {"barrier for electrons": "an error in a change of 1.63 eV, against a bar of 0.50 and 1.60 for predicting no change"}}, "known_limit": "Against 12 measured cases on GaN and SiC, ten of this method's conduction edges were within about 0.8 eV, as often high as low. MgO's was about 3 eV too low, and that of an oxide of Al and Ti 1.5 eV too high. So a change in the barrier for electrons between insulators was no better than predicting none.", "caveats": ["By our own rule, a cell is partly crystallised if its cations' strongest Bragg peak is over half a perfect crystal's. Glassy ones have 0.15 to 0.4 of it, and some lie between.", "The hybrid's gaps of these glasses can miss those of real films by about 2 eV either way. Silica's is 9.9 eV against a measured 8.9 (Afanas'ev and Stesmans, 2000), and MgO's barriers on GaN are 2.3 eV for holes and 0.1 for electrons, against a measured 1.2 and 2.8 (Supardan and colleagues, 2019)."], "against_photoemission": "This very pair wasn't compared. In the check's Al₂Hf₂O₇ on 4H-SiC, the insulator's conduction edge over the channel's valence edge is 0.24 eV below one group's measured value, and the barrier for holes is 1.01 eV above one group's measured value. In the check's HfO₂ on 4H-SiC, the insulator's conduction edge over the channel's valence edge is 0.23 eV above one group's measured value, and the barrier for holes is 0.57 eV above one group's measured value. Nitrogen moves the valence edge, and this design may miss by another amount.", "percent_of_stacks_with_a_gap": 100.0, "channel_gap_ev": 3.137, "values": {"electron_barrier_ev": 0.211, "hole_barrier_ev": 1.53, "insulator_gap_ev": 4.878, "density_g_cm3": 7.264, "optical_permittivity": 4.635}, "standard_errors_of_sampling": {"electron_barrier_ev": 0.113, "hole_barrier_ev": 0.097, "insulator_gap_ev": 0.106, "density_g_cm3": 0.052, "optical_permittivity": 0.025}, "partly_crystallised_but_counted_with_the_rest": {"stacks": "0 of 10", "cells_of_the_glass": "1 of 6"}, "definitions": "The barrier for holes is the channel's valence edge less the insulator's, and that for electrons is the insulator's conduction edge less the channel's. By our own rule, the glass's valence edge passes over one filled level for every 20 anions, which in oxides usually puts it 0.2 to 0.7 eV under the highest, and with nitrogen can put it further. Its conduction edge passes over up to as many empty levels that are spread over fewer than ten atoms.", "run_times": ["r²SCAN and HSE06 on the channel's crystal in our DFT code (8 atoms): 8 s on 16 vCPUs (Intel Xeon).", "melt, quench and vibrations of the glass with PET-MAD, 6 runs (99 atoms): 913 to 2,389 s each on 4 vCPUs (AMD EPYC, Intel Xeon).", "r²SCAN relaxation of the glass in our DFT code, 6 runs (99 atoms): 178 to 610 s each on 16 vCPUs (Intel Xeon).", "levels of the glass in our DFT code, once with HSE06 and twice with dielectric-dependent PBE0, 6 runs (99 atoms): 324 to 1,142 s each on 16 vCPUs (AMD EPYC, Intel Xeon).", "melt and quench of the insulator on the channel with PET-MAD, 10 runs (272 atoms): 1,339 to 4,068 s each on 16 vCPUs (AMD EPYC).", "r²SCAN relaxation of the stack in our DFT code, 10 runs (368 atoms): 256 to 518 s each on 16 vCPUs (Intel Xeon)."]}